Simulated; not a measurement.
{"formula": "C12H16CaK2N12O16", "space_group": "C2/m", "property": "point defect", "of": {"defect": "S on N's site", "site": ["N", "4g", 0, 0.1489, 0]}, "method": {"name": "r²SCAN+rVV10 supercell at one k-point, searched from several starting structures in PBEsol, relaxed in VASP, given its energies by single points in our DFT code, corrected for its size, and set against HSE06's band edges", "program": "VASP 6.6.1 for the supercells' structures, with our DFT code for their energies, our DFT code for the band edges and the permittivity, and pydefect 0.10.1 for the correction", "known_error": "Twenty donors' levels were 0.15 eV from measured ones on average, but the seven deeper than 0.1 eV were 0.4 off and the worst 1.4; formation energies were 0.5 eV off for Schottky and Frenkel pairs, nearly all in halides, and a like calculation of neutral oxygen vacancies was 0.8 eV off. All those tests but the oxygen vacancies' had VASP's energies for the supercells, and not our DFT code's. The cells weren't relaxed again in our DFT code, which would usually change the energies only slightly."}, "notes": ["Charges from +1 to −3 were calculated, in a supercell of 118 atoms whose images lie 10.5 Å apart. There, at one mean-value k-point, away from Γ, VASP relaxed 20 defect structures with PBEsol, and then, with r²SCAN+rVV10, the best at each charge that the defect held. A relaxation stops, often at its first step in the second functional, once it is predicted to gain under 4 meV more in the first or 8 meV in the second, and that gain is counted. One that runs out of steps may have up to 50 meV left. The size correction (after Kumagai and Oba) uses a static permittivity of 4.0 to 9.0 by axis. Of three sites it is on the one that is lowest at a charge of +1, by 0.10 and 0.20 eV in PBEsol. Its other charges were started only there, and on another site its levels may differ. Of the four sites that N has, only three were calculated.", "The remaining notes are on the crystal's structure and ground state.", "The gap in r²SCAN+rVV10 is typically 20 to 30% too narrow, by our tests."], "caution": "Some of these results are doubtful; see the notes after them.", "values": {"host_band_gap_eV": 6.2, "stable_charges": [1, -1], "further_charges_may_be_stable": true, "transition_levels": [{"charges": "+1/-1", "above_valence_band_eV": 3.98, "below_conduction_band_eV": 2.22}], "formation_energy_with_fermi_level_at_valence_band_top_eV": {"+1": -0.16, "0": 4.08, "-1": 7.81}, "formation_energy_with_fermi_level_in_mid_gap_eV": 2.94, "growth_for_these_energies": {"chemical_potentials_from_elements_at_0_K_eV": {"S": -0.28, "N": -0.01}, "in_equilibrium_with": ["elemental C", "solid C₃H₃O₃N₃ from the Materials Project", "solid NH₄CH₂O₂N from the Materials Project", "solid KC₃H₂O₃N₃·H₂O", "solid K₂C₃O₃N₃H", "solid K₂SO₄ from the Materials Project"]}}, "structure": {"cell": {"a": 10.487, "b": 16.267, "c": 6.841, "beta": 97.97}, "sites": [["K", "4i", 0.3602, 0, 0.2213], ["Ca", "2a", 0, 0, 0], ["C", "4g", 0, 0.3208, 0], ["C", "4h", 0, 0.3141, 0.5], ["C", "8j", 0.1024, 0.1832, 0.5909], ["C", "8j", 0.1032, 0.1901, 0.0906], ["O", "4g", 0, 0.3962, 0], ["O", "4h", 0, 0.3894, 0.5], ["O", "4i", 0.1058, 0, 0.3318], ["O", "4i", 0.1923, 0, 0.8579], ["O", "8j", 0.1997, 0.1476, 0.676], ["O", "8j", 0.1999, 0.1538, 0.1748], ["N", "4g", 0, 0.1489, 0], ["N", "4h", 0, 0.1414, 0.5], ["N", "8j", 0.1009, 0.2681, 0.59], ["N", "8j", 0.1005, 0.2751, 0.0911], ["H", "8j", 0.0753, 0.0482, 0.398], ["H", "8j", 0.1787, 0.2986, 0.6681], ["H", "8j", 0.1776, 0.306, 0.1687], ["H", "8j", 0.2018, 0.0487, 0.7766]], "relaxed_in": "r²SCAN+rVV10", "starting_structure": "a measured one from the Crystallography Open Database"}, "ground_state": {"method": "r²SCAN+rVV10", "program": "our DFT code", "energy_above_hull_meV_per_atom": 6, "magnetic_order": "none"}, "notes_on_the_results": {"notes": ["Aligned by the mean electrostatic potential, HSE06's valence-band top lies 0.70 eV below r²SCAN+rVV10's, and its conduction-band bottom 0.47 eV above r²SCAN+rVV10's, whose gap is 5.03 eV with the supercell's settings. Unless it is said below, a deep level stays put while those edges move, so its depth changes by that edge's shift.", "The formation energies and levels are from single points in our DFT code with r²SCAN+rVV10, at the same k-point, on the structures that VASP relaxed: the perfect cell's and the defect's at charges of +1, 0, −1, −2 and −3. The elements' energies are our DFT code's too, as the chemical potentials are. The structures, the spins, the orbitals that decide which states count and the relaxation that follows a capture are VASP's. So are r²SCAN's own gap and band edges above.", "The level (+1/−1) takes more than one electron at once (negative U), and there the charge 0 lies 0.25 eV higher.", "At a charge of +1, it has 2 C at 1.72 Å, where N had 2 C at 1.35 Å. At a charge of −1, it has 2 C at 1.72 to 1.83 Å, where N had 2 C at 1.35 Å, and one H atom has moved 1.6 Å towards the defect's site. At a charge of −3, it has 2 C at 1.80 Å, where N had 2 C at 1.35 Å, and lies 0.3 Å off the site, and one H atom has moved 1.7 Å towards the defect's site.", "By these energies the crystal can't form from H₂, N₂ and O₂ at 1000 K and 1 bar (−0.71 eV for H, −1.03 eV for N and −1.10 eV for O), so, of the growths that its competing phases allow, the one that needs the least of those gases is taken, whether or not it is the best. These energies put the crystal 4 meV per atom above its competing phases of other formulas, which is within the functional's error, so it is taken as level with them, which narrows the chemical potentials' range or fixes them.", "At a charge of −1 the defect can capture a hole from the valence-band top, which frees 3.73 eV. Its luminescence isn't settled, since with the atoms held the charge of 0 didn't stay on the defect, so these numbers are only for information. The atoms then rearrange, by 4.4 amu^½ Å in mass-weighted distance, and give 2.62 eV to phonons, so the emission peaks at 1.10 eV. Of that relaxation, 0.34 eV is the correction for the cell's size, mostly for the ions' polarisation beyond it. The motion and its forces are only those within the cell. An atom moves by 1.5 Å or more, so that distance is too long if a like site lies nearer. By the forces that set off that motion, the phonons' mean energy is 53 meV, and so the Huang–Rhys factor is 49. That makes the band 0.88 eV wide at half its height in the cold, and 1.00 eV at 300 K. The two states' parabolas cross 0.12 eV up, which is the classical barrier to capture without light. Any error in HSE06's gap passes into these energies. This capture is at the level (0/−1), 3.73 eV above the valence-band top and 2.47 eV below the conduction-band bottom. That isn't among the levels above, since the state at a charge of 0 misses being stable by 0.25 eV where it comes nearest. In that state, with one unpaired electron and 74% of the atoms' spin on one C and one O, it has 2 C at 1.71 to 1.80 Å, where N had 2 C at 1.35 Å, and lies 0.3 Å off the site.", "At a charge of −3, but for the move of the conduction-band bottom to HSE06's, electrons are bound hardly more deeply than in the perfect crystal, if at all, and may lie on the host. So that charge isn't counted. Whether a charge more negative than −1 is stable isn't known, since that turns on an energy that this method can't give.", "These numbers aren't settled, and are only for information. With the Fermi level at the valence-band top, the formation energy came out at 13.65 eV at a charge of −2 and 19.08 eV at −3. Counted from the valence-band top, the runs put the level (−1/−3) at 5.64 eV.", "With the Fermi level less than 0.16 eV above the valence-band top its energy is below zero, so it would form until it had pushed the Fermi level back. The supercell's shape and volume were held, and the strain around this S reaches its images, so the formation energies may be too high or too low.", "Only the nearest neighbours are listed, so longer bonds may be left out. HSE06 often makes so wide a gap too narrow, by a few tenths of an eV or, in the widest, by over 2 eV, so levels may lie further from one edge or both than is given, and one just inside the true gap may be missed. The edges' error also passes into the formation energies of charged states, and of those with a shallow or localised carrier."]}, "run_times": {"this_property": ["Our DFT code, r²SCAN single point, 2 runs (59 atoms): 14 s (24 k-points) and 21 s (80 k-points) on 16 vCPUs (AMD EPYC).", "Our DFT code, r²SCAN single point with band energies, 3 runs (59 atoms): from 17 s (24 k-points, bands at 32 k-points) to 23 s (36 k-points, bands at 4 k-points) on 16 vCPUs, summing to 62 s.", "Our DFT code, HSE06 single point with band energies (59 atoms, 12 k-points, bands at 3 k-points): 5.1 min on 16 vCPUs (Intel Xeon).", "Our DFT code, r²SCAN DFPT Γ-point phonons, permittivity and Born charges with their ground state (59 atoms, 24 k-points, further k-points of its own for the field's response): 4.2 min on 16 vCPUs (Intel Xeon).", "pydefect, finite-size charge corrections, 27 runs: 2 to 4 s each on 4 vCPUs, summing to 76 s.", "Our DFT code, r²SCAN+rVV10 single point, 6 runs (118 atoms, 1 k-point): from 25 s (charged cell) to 52 s (spin-polarised, charged cell) on 4 vCPUs (Intel Xeon), summing to 3.6 min.", "Our DFT code, r²SCAN+rVV10 single point with band energies (59 atoms, 36 k-points, bands at 4 k-points): 53 s on 4 vCPUs (Intel Xeon).", "Its runs, timed or not, include those on the perfect crystal, and any on an element, but not those behind its hull of competing phases."]}}